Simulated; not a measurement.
{"formula": "LiSmGe", "space_group": "P-62m", "property": "surface energy and work function", "of": {"face": "(1 0 -1 0)", "terminations": ["Ge, with Sm at 0.54 Å beneath it as cut", "Li, with LiSmGe at 1.45 Å beneath it as cut"]}, "method": {"name": "r²SCAN on a slab", "program": "our DFT code", "known_error": "In our r²SCAN tests, work functions were 0.2 eV too low on average and up to 0.7 (37 faces of 16 crystals), and five elements' mean surface energies within 21% of measurement; compounds' are untested."}, "notes": ["The surface stress is rough: in our test on one face of a metal, it went from 0.8 to 1.9 N/m with the mesh and the thickness.", "The cut breaks 19.3 Li–Sm (3.31 to 3.39 Å), 9.7 Li–Ge (2.84 Å), 9.7 Sm–Ge (3.03 to 3.05 Å) and 6.4 Sm–Sm (3.74 Å) bonds per nm², for the two new faces together.", "The slab's two sides differ, so its energy and stress are their means, and any pair of numbers is in the order of the terminations.", "The slab is bare and stoichiometric. A learned potential (PET-OMat) chose its cut and starting positions, from which r²SCAN relaxed it, with its middle held. A reconstruction may have been missed, and no other thickness was tried.", "The remaining notes are on the crystal's structure and ground state.", "Sm is calculated as trivalent, with its 4f electrons held in the core, so their moment and levels are left out. Its PAW file is pslibrary's, regenerated with an added f projector that was set by agreement with VASP."], "caution": "The crystal's structure or ground state is in some doubt; see the notes after the results.", "structure": {"cell": {"a": 7.214, "c": 4.303}, "sites": [["Li", "3f", 0.2325, 0, 0], ["Sm", "3g", 0.5806, 0, 0.5], ["Ge", "1b", 0, 0, 0.5], ["Ge", "2c", "1/3", "2/3", 0]], "relaxed_in": "r²SCAN", "starting_structure": "a calculated one from the Materials Project", "slab": {"atoms": 27, "thickness_A": 18.7, "surface_cell": {"a": 4.3, "b": 7.21, "gamma": 90.0}}}, "values": {"mean_surface_energy_J_per_m2": 1.28, "work_function_eV": [3.77, 2.71], "mean_tensile_surface_stress_averaged_over_directions_N_per_m": 0.4, "outer_atoms_move_out_from_slab_middle_A": [{"Ge": -0.27}, {"Li": -0.14}]}, "ground_state": {"method": "r²SCAN", "program": "our DFT code", "energy_above_hull_meV_per_atom": 0, "magnetic_order_without_4f_moments": "none"}, "notes_on_the_results": {"notes": ["Another cut of this face gives 1.25 J/m², as the mean of its two sides.", "Another cut of this face gives 1.25 J/m².", "The remaining notes are on the crystal's structure and ground state.", "The ground state's bands, in r²SCAN, touch or overlap only slightly, and that functional can close a real gap."]}, "run_times": {"this_property": ["The learned potential PET-OMat, first guess at the structure, which DFT may not use (9 atoms): 6 s on 4 vCPUs (Intel Xeon).", "The learned potential PET-OMat, screening and relaxations of candidate slabs, 3 runs (at most 112 atoms): from 21 s (1 face) to 2.6 min (11 faces) on 16 vCPUs, summing to 3.7 min.", "Our DFT code, r²SCAN relaxation in a fixed cell, 6 runs (cell with vacuum): from 21 s (27 atoms, 25 k-points, 5 steps) to 15 min (72 atoms, 15 k-points, 21 steps) on 16 vCPUs (AMD EPYC), summing to 19 min.", "Our DFT code, r²SCAN single point, 7 runs: from 48 s (27 atoms, 104 k-points, cell with vacuum) to 3.9 min (72 atoms, 28 k-points, cell with vacuum) on 16 vCPUs (AMD EPYC), summing to 11 min.", "Our DFT code, r²SCAN single point, 3 runs (9 atoms): from 28 s (1,024 k-points) to 86 s (1,176 k-points) on 4 vCPUs (AMD EPYC), summing to 3.2 min.", "Our DFT code, r²SCAN single point with band energies, 2 runs (cell with vacuum): 66 s (36 atoms, 49 k-points, bands at 13 k-points) and 6.5 min (72 atoms, 28 k-points, bands at 17 k-points) on 16 vCPUs (AMD EPYC).", "Together these used 11 vCPU-hours.", "These runs were for 6 cuts of its faces together."]}}